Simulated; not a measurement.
{"formula": "FeCuGe", "space_group": "P4/nmm", "property": "relaxed structure and formation energy", "method": {"name": "r²SCAN", "program": "dft", "known_error": "On magnetic metals in our tests, it missed measured formation enthalpies by 0.08 eV per atom and volumes by 2% on average. Its competing phases and elements may have used any of our builds. Put on one zero, their energies agreed within 0.13 meV per atom in nine of ten, but about one magnetic run in fifty ended in another state."}, "notes": ["A learned potential took the relaxation's first steps, and DFT finished it. No distortion of lower symmetry was looked for, except any that an order of spins or orbitals brings, so the crystal may be unstable against one.", "The hull is built from a list of measured and predicted phases of these elements, in the same method. Most of those were relaxed by a learned potential and then loosely by DFT, which in a few left the potential's cell as it was.", "In our tests the cohesive energies of 22 transition metals missed by 0.4 eV per atom on average, and a compound carries its elements' errors in proportion.", "The states at the Fermi level are averaged over about 0.1 eV.", "The formation energy is relative to ferromagnetic bcc Fe, fcc Cu and diamond Ge.", "Our list of phases has no other structure of this formula, so none was compared.", "r²SCAN puts the magnetic metals Cr, Fe and Co too low in energy beside many of their compounds, so one that has been made can seem unstable, most of all where that element is among its competing phases. In our tests, the formation energies of CoSb, Co₂P, Zr₂Co, HfCo₂, FeGe, FeSi and Cr₃Si lay about 0.1 to 0.2 eV per atom above measured ones, but those of Pt's alloys with Cr or Fe (CrPt₃, FePt, FePt₃ and Fe₃Pt) lay about as far below.", "r²SCAN can give a metal moments that are too large, or that the real one lacks, and can choose the wrong order."], "structure": {"origin_choice": 2, "cell": {"a": 3.61, "c": 6.13}, "sites": [["Fe", "2a", 0.75, 0.25, 0], ["Cu", "2c", 0.25, 0.25, 0.3094], ["Ge", "2c", 0.25, 0.25, 0.7043]], "relaxed_in": "r²SCAN", "before_relaxation": {"source": "a calculated one from the Alexandria database", "space_group": "P4/nmm", "origin_choice": 2, "cell": {"a": 3.645, "c": 6.069}, "sites": [["Fe", "2a", 0.75, 0.25, 0], ["Cu", "2c", 0.25, 0.25, 0.3132], ["Ge", "2c", 0.25, 0.25, 0.7166]]}}, "values": {"formation_energy_eV_per_atom": 0.061, "energy_above_hull_meV_per_atom": 94, "cohesive_energy_eV_per_atom": 4.09, "band_gap_eV": 0.0, "states_at_fermi_level_per_eV_per_atom": 0.49, "unenhanced_sommerfeld_coefficient_mJ_per_K2_per_mol_of_atoms": 1.15, "density_g_per_cm3": 7.98, "volume_Å3_per_atom": 13.31, "magnetic_order": "ferromagnetic", "kind_of_order_is_decided_in_this_method": true, "net_moment_μB_per_formula_unit": 2.29, "dimensions_of_bonding": 3, "is_polar": false, "nearest_neighbours_Å": {"Cu–Ge": 2.42, "Fe–Fe": 2.55}, "neighbours": {"Fe": "4 Fe at 2.55 Å, 4 Ge at 2.56 Å and 4 Cu at 2.62 Å [cuboctahedron]", "Cu": "5 Ge (1 at 2.42 and 4 at 2.55 Å) and 4 Fe at 2.62 Å", "Ge": "5 Cu (1 at 2.42 and 4 at 2.55 Å) and 4 Fe at 2.56 Å"}, "shortest_distances_of_other_pairs_Å": {"Cu–Cu": 3.46, "Ge–Ge": 3.58}, "lowest_mixture_of_other_formulas": [{"formula": "Fe3Ge", "space_group": "Pm-3m", "share_of_atoms": 0.444, "formation_energy_eV_per_atom": -0.075, "structure_is_from": "the Materials Project"}, {"formula": "Cu", "share_of_atoms": 0.333}, {"formula": "Ge", "share_of_atoms": 0.222}], "energy_above_that_mixture_meV_per_atom": 94}, "run_times": {"relaxation_and_ground_state": ["The learned potential PET-OMat, first guess at the structure, which DFT may not use (6 atoms): 8 s on 4 vCPUs (Intel Xeon).", "r²SCAN single point, 7 runs: from 9 s (6 atoms, 576 k-points, light settings) to 42 s (12 atoms, 288 k-points, spin-polarised, light settings) on 4 vCPUs (Intel Xeon), summing to 2.5 min.", "r²SCAN single point, 11 runs (spin-polarised): from 7 s (12 atoms, 576 k-points) to 49 s (24 atoms, 280 k-points) on 16 vCPUs, summing to 3.4 min.", "r²SCAN relaxation, 9 runs (spin-polarised): from 9 s (6 atoms, 486 k-points, 6 steps) to 64 s (12 atoms, 540 k-points, 6 steps) on 16 vCPUs, summing to 4.7 min.", "r²SCAN single point with band energies (6 atoms, 1,152 k-points, bands at 260 k-points, spin-polarised): 16 s on 16 vCPUs (Intel Xeon).", "Together these used 2.4 vCPU-hours."]}}